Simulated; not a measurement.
{"formula": "KAu(SO4)2", "space_group": "C2/c", "property": "surface energy and band edges", "of": {"face": "(1 1 0)", "termination": "K, with 2 O at 1.01 Å beneath it as cut"}, "method": {"name": "r²SCAN on a slab, with HSE06 for the band edges that are marked so", "program": "dft", "known_error": "In our tests on ten faces, ionisation energies were on average 0.4 eV off in HSE06 and 0.8 in r²SCAN, and up to 1.1 and 1.7 too low (MgO), and seven faces' affinities 0.3 and 0.4 eV off on average, and up to 0.9 and 1.2; the surface energy is untested."}, "notes": ["The cut isn't flat, but goes round some atoms.", "The cut breaks 17.3 K–O (2.80 to 3.29 Å) bonds per nm², for the two new faces together.", "The slab is bare and stoichiometric. A learned potential (PET-OMat) chose its cut and starting positions, from which r²SCAN relaxed it, with its middle held. A reconstruction may have been missed.", "The values leave out spin–orbit coupling.", "The remaining notes are on the crystal's structure and ground state.", "In our tests on compounds of Rh, Ir, Pd, Pt or Au with oxygen or a halogen, the gap in r²SCAN was typically 30 to 50% narrower than HSE06's, which may itself be too wide."], "structure": {"cell": {"a": 11.157, "b": 7.267, "c": 9.462, "beta": 118.41}, "sites": [["K", "4e", 0, 0.4759, 0.25], ["Au", "4a", 0, 0, 0], ["S", "8f", 0.199, 0.0174, 0.861], ["O", "8f", 0.1142, 0.112, 0.2171], ["O", "8f", 0.1479, 0.2017, 0.8207], ["O", "8f", 0.1581, 0.4881, 0.5844], ["O", "8f", 0.1731, 0.064, 0.495]], "relaxed_in": "r²SCAN", "starting_structure": "a measured one from the Crystallography Open Database", "slab": {"atoms": 72, "thickness_A": 17.5, "surface_cell": {"a": 6.66, "b": 9.14, "gamma": 71.6}}}, "values": {"surface_energy_J_per_m2": 0.19, "ionisation_energy_eV": 6.33, "electron_affinity_eV": 4.41, "ionisation_energy_hse06_eV": 7.3, "electron_affinity_hse06_eV": 4.15, "gap_at_face_eV": 1.92, "tensile_surface_stress_averaged_over_directions_N_per_m": 0.1, "outer_atoms_move_out_from_slab_middle_A": {"K": -0.24}}, "ground_state": {"method": "r²SCAN", "program": "dft", "energy_above_hull_meV_per_atom": 0, "magnetic_order": "none"}, "notes_on_the_results": {"notes": ["Another cut of this face gives 0.24 J/m²."]}, "run_times": {"this_property": ["The learned potential PET-OMat, first guess at the structure, which DFT may not use (24 atoms): 13 s on 4 vCPUs (Intel Xeon).", "The learned potential PET-OMat, screening and relaxations of candidate slabs, 3 runs (at most 128 atoms): from 1.9 min (1 face) to 13 min (15 faces) on 16 vCPUs (AMD EPYC), summing to 19 min.", "r²SCAN relaxation in a fixed cell, 8 runs (cell with vacuum): from 31 s (72 atoms, 6 k-points, 7 steps) to 1.9 min (120 atoms, 6 k-points, 5 steps) on 16 vCPUs, summing to 8.8 min.", "r²SCAN single point, 12 runs (cell with vacuum): from 14 s (48 atoms, 4 k-points) to 86 s (120 atoms, 9 k-points) on 16 vCPUs, summing to 7.5 min.", "r²SCAN single point, 3 runs (24 atoms): from 27 s (42 k-points) to 34 s (60 k-points) on 4 vCPUs (Intel Xeon), summing to 88 s.", "r²SCAN single point with band energies, 4 runs (cell with vacuum): from 83 s (72 atoms, 12 k-points, bands at 17 k-points) to 3.5 min (120 atoms, 9 k-points, bands at 14 k-points) on 16 vCPUs (Intel Xeon), summing to 8.3 min.", "r²SCAN single point with band energies, 2 runs (24 atoms, bands at 1 k-point): 17 s (36 k-points) and 29 s (30 k-points) on 4 vCPUs (Intel Xeon).", "HSE06 single point with band energies (24 atoms, 36 k-points, bands at 3 k-points): 39 s on 16 vCPUs (Intel Xeon).", "HSE06 single point, 4 runs (4 k-points, cell with vacuum): from 1.7 min (48 atoms) to 3.1 min (72 atoms) on 16 vCPUs (Intel Xeon), summing to 8.9 min.", "Together these used 14 vCPU-hours.", "These runs were for 4 cuts of its faces together."]}}